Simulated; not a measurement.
{"formula": "GaAl3P4", "space_group": "P-43m", "property": "a dopant's or impurity's charge states, levels and formation energy", "of": {"defect": "Sr on Ga's site"}, "series": ["Guests on Ga's site in GaAl3P4 (P-43m)", "Sr on Ga's site in different crystals"], "results": {"r²SCAN": {"method": {"name": "r²SCAN supercell at one k-point, searched from several starting structures in PBEsol, corrected for its size, and set against HSE06's band edges, with the energies of the states that are stable or nearly so from a larger supercell of 96 atoms", "program": "VASP 6.6.1 for the supercells and the alignment of the band edges, and our DFT code for the host's permittivities, gap in HSE06 and competing phases, with our own scripts for the search, the relaxations and the size correction", "known_error": "As it's run here, 23 levels of single acceptors were 0.20 eV from measured ones on average, or 48% of their mean depth, and mostly too deep. It gave no value for 1 more, which may be the harder ones. The tests of the method as it's run here weren't blind: the calculation, and our rules for which values count, were refined after results on those cases had been seen, though nothing was fitted to them. With earlier builds and no larger supercell, a blind test missed our pass mark on 15 acceptors, whose depths were 0.20 eV from measured ones on average (75% of the mean depth), and mostly too large. Formation energies were checked only for 8 interstitial 3d metals in Si, and were 0.43 eV (16%) from measured ones on average, and mostly too low.", "formation_energies": "They are VASP's, all raised by 0.01 eV, which is our DFT code's difference from it on single points at a charge of −1, each with its own elements. That is because VASP's PAW files here are lighter."}, "values": {"host_band_gap_in_HSE06_eV": 2.31, "stable_charges": [1, 0, -1], "transition_levels": [{"charges": "+1/0", "above_valence_band_eV": 0.2, "below_conduction_band_eV": 2.11}, {"charges": "0/-1", "above_valence_band_eV": 0.75, "below_conduction_band_eV": 1.55}], "formation_energy_with_fermi_level_at_valence_band_top_eV": {"+2": 3.39, "+1": 3.1, "0": 3.29, "-1": 4.04}, "formation_energy_with_fermi_level_in_mid_gap_eV": 2.89, "growth_for_these_energies": {"favours_the_defect": "most", "chemical_potentials_from_elements_at_0_K_eV": {"Sr": -2.39, "Ga": -0.81}, "in_equilibrium_with": ["solid GaP from the Materials Project", "solid AlP from the Materials Project", "solid SrP₃ from the Materials Project", "solid Sr₃Al₂P₄ from the Materials Project"]}, "unpaired_electrons": {"+1": 2, "0": 1, "-1": 0}}, "bader_charges": {"method": "Bader's partition of r²SCAN's density in our DFT code, on VASP's structures and spins, in units of e. They are usually much smaller than formal charges.", "by_the_cell's_charge": {"+1": {"guest": 1.44, "atom_that_it_replaces": 0.93, "nearest_neighbours": [{"element": "P", "count": 4, "mean_charge": -1.94, "in_the_perfect_crystal": -1.89}]}, "0": {"guest": 1.41, "atom_that_it_replaces": 0.93, "nearest_neighbours": [{"element": "P", "count": 4, "mean_charge": -2.05, "in_the_perfect_crystal": -1.89}]}, "−1": {"guest": 1.41, "atom_that_it_replaces": 0.93, "nearest_neighbours": [{"element": "P", "count": 4, "mean_charge": -2.18, "in_the_perfect_crystal": -1.89}]}}}, "second_code": {"method": "Our DFT code repeated the stable states in r²SCAN as single points on VASP's structures and spins, with its own PAW files and its own energies of the elements. It then searched each for a lower electronic state, with the spin free and the atoms held. The structures, the band edges, any change in a larger supercell and any hydrogen-like estimate are taken from the first calculation, so those aren't checked.", "levels_above_valence_band": {"(+1/0)": {"VASP_eV": 0.2, "dft_eV": 0.18, "difference_as_percent_of_the_gap": -0.5}, "(0/−1)": {"VASP_eV": 0.75, "dft_eV": 0.74, "difference_as_percent_of_the_gap": -0.4}}, "formation_energy_from_the_elements_in_mid_gap": {"VASP_eV": 1.31, "dft_eV": 1.32, "difference_as_percent": 0.8}, "search_by_charge": {"+1": "It found no state more than 0.05 eV lower.", "0": "It found no state more than 0.05 eV lower.", "−1": "It found no state more than 0.05 eV lower."}}, "g0w0": {"method": "Our DFT code ran G₀W₀ from r²SCAN, without spin–orbit coupling, on the host's own cell, with a k-mesh of 3×3×3, and on the defect's closed shells, with the supercell's 48 sites and one k-point. A closed shell's quasiparticle gives the level with the atoms held, and our own code corrects that for the cell's size, taking its charge as a point. VASP's energy of the relaxation that follows is added where an electron leaves, and subtracted where one arrives. A level that takes several electrons at once is the mean of its steps. These levels weren't converged in the cell's size or checked against measurements, and a d or f level can depend strongly on the functional from which G₀W₀ starts.", "host's_gap_eV": 2.62, "levels": {"(0/−1)": {"r²SCAN's_level_as_percent_of_HSE06's_gap": 33, "G₀W₀'s_level_above_its_valence_band_eV": 0.73, "as_percent_of_its_gap": 28, "steps": [{"from_charge": -1, "to_charge": 0, "G₀W₀'s_level_with_the_atoms_held_eV": 0.46, "r²SCAN's_relaxation_energy_eV": 0.17, "change_in_a_larger_supercell_eV": 0.09}]}}}}, "HSE06": {"method": {"name": "HSE06 supercell at one k-point, with the atoms relaxed from where r²SCAN left them after a search in PBEsol, and corrected for its size, with r²SCAN's changes of energy in a larger supercell of 96 atoms", "program": "Our DFT code, after the semilocal runs in VASP 6.6.1, with our own scripts for the search, the relaxations and the size correction", "known_error": "As it's run here, 22 levels of single acceptors were 0.12 eV from measured ones on average, or 29% of their mean depth. It gave no value for 2 more, which may be the harder ones. The tests of the method as it's run here weren't blind: the calculation, and our rules for which values count, were refined after results on those cases had been seen, though nothing was fitted to them."}, "values": {"host_band_gap_eV": 2.31, "stable_charges": [1, 0, -1], "transition_levels": [{"charges": "+1/0", "above_valence_band_eV": 0.12, "below_conduction_band_eV": 2.19}, {"charges": "0/-1", "above_valence_band_eV": 0.65, "below_conduction_band_eV": 1.65}], "capture_of_a_carrier": {"charge_before": 0, "captures": "electron", "zero_phonon_line_eV": 1.65, "relaxation_energy_eV": 0.23, "mean_phonon_energy_meV": 35, "huang_rhys_factor": null, "classical_barrier_to_nonradiative_capture_eV": 2.17, "emission_peak_if_radiative_eV": 1.42, "emission_width_at_300_K_eV": 0.28}}}, "DD-RSH-CAM": {"method": {"name": "DD-RSH-CAM supercell at one k-point, with the atoms relaxed from where r²SCAN left them after a search in PBEsol, and corrected for its size, with r²SCAN's changes of energy in a larger supercell of 96 atoms", "program": "Our DFT code, after the semilocal runs in VASP 6.6.1, with our own scripts for the search, the relaxations and the size correction", "known_error": "As it's run here, 20 levels of single acceptors were 0.53 eV from measured ones on average, or 122% of their mean depth, and mostly too deep. We count that as a miss. It gave no value for 4 more, which may be the harder ones. The tests of the method as it's run here weren't blind: the calculation, and our rules for which values count, were refined after results on those cases had been seen, though nothing was fitted to them."}, "values": {"host_band_gap_eV": 2.46, "stable_charges": [1, 0, -1], "transition_levels": [{"charges": "+1/0", "above_valence_band_eV": 0.25, "below_conduction_band_eV": 2.21}, {"charges": "0/-1", "above_valence_band_eV": 0.79, "below_conduction_band_eV": 1.67}]}}}, "formation_energy_from_the_elements_in_mid_gap": {"about": "The guest comes from its element at 0 K, and any atom that it replaces returns to its own, so no compound limits their chemical potentials. The Fermi level is in the middle of HSE06's gap, and each method has its own lowest charge there. The elements have r²SCAN's structures and magnetic orders in each method, but for weak moments and moves worth under 0.05 eV, and any change that r²SCAN found in a larger supercell is added in each. Unless it's noted otherwise, the r²SCAN and rev-vdW-DF2 values are VASP's, shifted by our DFT code's difference from it on single points in r²SCAN. The HSE06 value comes from the same code and supercells as its levels, with no dispersion forces. The rev-vdW-DF2 value comes from single points in VASP on r²SCAN's structures and spins, at each charge within 0.5 eV of the lowest in r²SCAN. HSE06's and rev-vdW-DF2's formation energies haven't been checked against measurements.", "r²SCAN": {"program": "VASP, shifted towards our DFT code", "charge": -1, "energy_eV": 1.32}, "HSE06": {"program": "our DFT code", "charge": -1, "energy_eV": 1.44, "by_charge_with_fermi_level_at_valence_band_top_eV": {"+1": 1.82, "0": 1.94, "−1": 2.59}}, "rev-vdW-DF2": {"program": "VASP, shifted towards our DFT code", "charge": -1, "energy_eV": 1.31}, "agreement": {"on_the_sign": "they agree", "spread_eV": 0.13, "spread_as_percent_of_the_mean_size": 10}}, "explaining_quantities": {"about": "These are for the first supercell, and the charges that came out stable, except those whose energy is only an estimate. Each functional relaxes from the last one's structure, and stops once it's predicted to gain under 8 meV more (16 in r²SCAN, after its first step), so distances may be a few hundredths of an Å off its own minimum, or still the last one's. One k-point can split bonds that should be equal, by as much as 6% for a soft centre in a narrow gap, and so a splitting of that size doesn't show a real distortion. A guest's move off its site may be false too. Orbitals are Kohn–Sham ones at the supercell's one k-point, which misses the band edges, and count from that functional's own valence-band top with no correction for the cell's charge, so they aren't transition levels. The nearest atoms needn't all be bonded.", "host_band_edges_on_r²SCAN's_structure_with_the_mean_potentials_aligned": {"r²SCAN": {"valence_band_top_eV": 0.0, "conduction_band_bottom_eV": 1.94}, "HSE06": {"valence_band_top_eV": -0.29, "conduction_band_bottom_eV": 2.02}}, "host_static_permittivity_in_r²SCAN_principal_values": [10.0, 10.0, 10.0], "r²SCAN": {"moments_and_shares": "within VASP's atomic spheres", "nearest_atoms_of_the_replaced_atom_Å": {"P": [2.37, 2.37, 2.37, 2.37]}, "by_charge": {"+1": {"nearest_atoms_Å": {"P": [2.82, 2.83, 2.85, 2.89]}, "guest_off_its_site_Å": 0.45, "largest_move_of_a_host_atom_Å": 0.61, "the_cell's_moment_μB": 2, "moment_on_the_guest_μB": 0.11, "highest_filled_orbital": {"eV": -0.17, "percent_on_the_guest": 15}, "lowest_empty_orbital": {"eV": 0.24, "percent_on_the_guest": 11}}, "0": {"nearest_atoms_Å": {"P": [2.78, 2.78, 2.86, 2.87]}, "guest_off_its_site_Å": 0.52, "largest_move_of_a_host_atom_Å": 0.71, "the_cell's_moment_μB": 1, "moment_on_the_guest_μB": 0.05, "highest_filled_orbital": {"eV": -0.01, "percent_on_the_guest": 13}, "lowest_empty_orbital": {"eV": 0.41, "percent_on_the_guest": 10}}, "-1": {"nearest_atoms_Å": {"P": [2.79, 2.79, 2.81, 2.81]}, "guest_off_its_site_Å": 0.08, "largest_move_of_a_host_atom_Å": 0.47, "the_cell's_moment_μB": 0, "highest_filled_orbital": {"eV": 0.16, "percent_on_the_guest": 11}, "lowest_empty_orbital": {"eV": 2.43, "percent_on_the_guest": 2}}}}, "HSE06": {"moments_and_shares": "Hirshfeld's and Voronoi's, in our DFT code", "nearest_atoms_of_the_replaced_atom_Å": {"P": [2.37, 2.37, 2.37, 2.37]}, "by_charge": {"+1": {"nearest_atoms_Å": {"P": [2.82, 2.83, 2.83, 2.86]}, "guest_off_its_site_Å": 0.48, "largest_move_of_a_host_atom_Å": 0.7, "the_cell's_moment_μB": 2, "moment_on_the_guest_μB": 0.18, "highest_filled_orbital": {"eV": -0.33, "percent_on_the_guest": 6}, "lowest_empty_orbital": {"eV": 0.64, "percent_on_the_guest": 9}}, "0": {"nearest_atoms_Å": {"P": [2.8, 2.8, 2.81, 2.81]}, "guest_off_its_site_Å": 0.37, "largest_move_of_a_host_atom_Å": 0.81, "the_cell's_moment_μB": 1, "moment_on_the_guest_μB": 0.08, "highest_filled_orbital": {"eV": -0.08, "percent_on_the_guest": 7}, "lowest_empty_orbital": {"eV": 0.8, "percent_on_the_guest": 7}}, "-1": {"nearest_atoms_Å": {"P": [2.77, 2.77, 2.78, 2.78]}, "guest_off_its_site_Å": 0.08, "largest_move_of_a_host_atom_Å": 0.44, "the_cell's_moment_μB": 0, "highest_filled_orbital": {"eV": 0.08, "percent_on_the_guest": 7}, "lowest_empty_orbital": {"eV": 2.82, "percent_on_the_guest": 1}}}}, "DD-RSH-CAM": {"moments_and_shares": "Hirshfeld's and Voronoi's, in our DFT code", "nearest_atoms_of_the_replaced_atom_Å": {"P": [2.38, 2.38, 2.38, 2.38]}, "by_charge": {"+1": {"nearest_atoms_Å": {"P": [2.82, 2.83, 2.83, 2.86]}, "guest_off_its_site_Å": 0.5, "largest_move_of_a_host_atom_Å": 0.7, "the_cell's_moment_μB": 2, "moment_on_the_guest_μB": 0.18, "highest_filled_orbital": {"eV": -0.33, "percent_on_the_guest": 7}, "lowest_empty_orbital": {"eV": 0.84, "percent_on_the_guest": 9}}, "0": {"nearest_atoms_Å": {"P": [2.78, 2.78, 2.79, 2.79]}, "guest_off_its_site_Å": 0.38, "largest_move_of_a_host_atom_Å": 0.79, "the_cell's_moment_μB": 1, "moment_on_the_guest_μB": 0.08, "highest_filled_orbital": {"eV": -0.07, "percent_on_the_guest": 7}, "lowest_empty_orbital": {"eV": 1.03, "percent_on_the_guest": 7}}, "-1": {"nearest_atoms_Å": {"P": [2.77, 2.77, 2.79, 2.79]}, "guest_off_its_site_Å": 0.08, "largest_move_of_a_host_atom_Å": 0.44, "the_cell's_moment_μB": 0, "highest_filled_orbital": {"eV": 0.11, "percent_on_the_guest": 7}, "lowest_empty_orbital": {"eV": 2.99, "percent_on_the_guest": 1}}}}}, "structure": {"host": {"relaxed_in": "r²SCAN", "relaxed_by": "our DFT code", "cell": {"a": 5.473}, "sites": [["Ga", "1a", 0, 0, 0], ["Al", "3c", 0, 0.5, 0.5], ["P", "4e", 0.2502, 0.2502, 0.2502]], "starting_structure": "an ordered model of a disordered alloy, made by putting other elements into a structure from the Materials Project or the Crystallography Open Database and relaxing it with the learned potential PET-OMat"}, "defect_in_r²SCAN": {"supercell_vectors_Å": [[-5.473, -5.473, 5.473], [-5.473, 5.473, 5.473], [-5.473, 0.0, -10.945]], "the_16_nearest_atoms_from_the_guest_by_charge_Å": {"+1": [["P", 1.42, -1.98, -1.41], ["P", 1.45, 1.41, 1.98], ["P", -1.98, 1.44, -1.46], ["P", -1.64, -1.7, 1.66], ["Al", 2.58, -0.29, -2.55], ["Al", -0.24, 2.57, -2.58], ["Al", 2.59, 2.56, 0.27], ["Al", -0.28, 2.53, 3.09], ["Al", -3.09, 2.54, 0.28], ["Al", -3.07, -0.32, -2.56], ["Al", -0.28, -3.1, -2.54], ["Al", 2.56, -0.32, 3.09], ["Al", 2.55, -3.1, 0.28], ["P", 1.11, 1.07, -3.81], ["P", 1.13, 3.82, -1.1], ["P", 3.84, 1.08, -1.08]], "0": [["P", 1.16, -1.79, -1.78], ["P", 1.22, 1.77, 1.76], ["P", -1.97, 1.43, -1.51], ["P", -1.97, -1.52, 1.41], ["Al", 2.3, -0.02, 2.83], ["Al", 2.3, 2.84, -0.02], ["Al", 2.29, -0.04, -2.86], ["Al", 2.28, -2.87, -0.05], ["Al", -0.56, 2.74, -2.8], ["Al", -0.58, -2.8, 2.73], ["P", 3.54, 1.31, -1.34], ["Al", -0.56, 2.82, 2.8], ["P", 3.54, -1.39, 1.34], ["Al", -0.56, -2.88, -2.88], ["Al", -3.26, -0.07, 2.67], ["Al", -3.27, 2.71, -0.08]], "-1": [["P", 1.64, 1.56, 1.64], ["P", -1.63, 1.55, -1.65], ["P", 1.57, -1.7, -1.59], ["P", -1.58, -1.71, 1.58], ["Al", 0.02, 2.72, 2.79], ["Al", -2.79, 2.72, -0.04], ["Al", 2.8, 2.72, 0.02], ["Al", -0.02, 2.72, -2.81], ["Al", -2.78, -0.12, 2.75], ["Al", 2.78, -0.12, -2.76], ["Al", 2.8, -0.06, 2.8], ["Al", -2.79, -0.06, -2.81], ["Al", 2.79, -2.89, -0.03], ["Al", -2.78, -2.89, 0.01], ["Al", -0.01, -2.89, 2.78], ["Al", 0.02, -2.89, -2.8]]}}}, "notes": {"on all the methods": ["Charges from +3 to −1 were calculated, in a supercell of 48 atoms whose images lie 9.5 Å apart. There, at one mean-value k-point, away from Γ, VASP relaxed 55 defect structures with PBEsol, and then, with r²SCAN, the best at each charge that the defect held. A relaxation stops, often at its first step in the second functional, once it is predicted to gain under 4 meV more in the first or 8 meV in the second (16 after its first step), and that gain is counted. One that runs out of steps may have up to 50 meV left. The size correction (after Kumagai and Oba) uses a static permittivity of 10.0. Of the structures in PBEsol, 32 began from random distortions, at charges of +2, +1, 0 and −1. Where PBEsol left other forms near the best there, the lowest few were relaxed in r²SCAN too. Last, four in PBEsol began from the best structure of a nearby charge. That stage found no clearly lower state that is counted. Since the first supercell's size can decide between close structures, one more of them, at a charge of +1, was relaxed in r²SCAN in a larger one too. No clearly lower state came of that.", "Only the nearest neighbours are listed, so longer bonds may be left out.", "Every value leaves out spin–orbit coupling, which in r²SCAN narrows the host's gap by 0.02 eV (1%).", "The host was relaxed with its symmetry kept. On a coarser k-mesh that both codes took, VASP's gap with the supercell's PAW files differs from our DFT code's in HSE06 by +0.003 eV (+0.1%), and in DD-RSH-CAM by +0.009 eV (+0.4%).", "DD-RSH-CAM's share of exact exchange comes from the electronic permittivity in r²SCAN, and wasn't made self-consistent. Fitted to the screening in the random-phase approximation on r²SCAN's bands, its inverse range is 1.24 Å⁻¹.", "The search can still miss a lower structure. In 91 settled defects of a random sample, twelve further random starting structures at each charge that they held lowered the least energy at some Fermi level by over 0.1 eV in 11, in r²SCAN's first supercell. The median of those falls was 0.4 eV (17% of the gap), and the largest 1.9 eV. Counting unstable charges too, 27 of 424 states fell by over 0.1 eV. This record's values include no such further random structures.", "To scale any error here, 0.1 eV is 4.3% of this crystal's gap in HSE06. The tests and other runs of ours that the methods' notes cite mostly used earlier builds of the programs."], "on r²SCAN": ["Aligned by the mean electrostatic potential, HSE06's valence-band top lies 0.29 eV below r²SCAN's, and its conduction-band bottom 0.08 eV above r²SCAN's, whose gap is 1.94 eV with the supercell's settings. Unless it is said below, a deep level stays put while those edges move, so its depth changes by that edge's shift.", "With r²SCAN, VASP also relaxed the states that are stable or nearly so in a larger supercell, of 96 atoms whose images lie 13.4 Å apart, and corrected them likewise. That changed their energies by +0.08 eV at +1, +0.03 eV at 0, +0.08 eV at 0 with the hole trapped and +0.12 eV at −1. One more state was run in that cell, but at a charge of +2, a carrier that was held in the first cell didn't stay localised there by our test, which can be too strict, so its energy is less sure. The results include those changes, while the structures and the relaxation that follows a capture are the first cell's. Any other charge takes the change of the nearest one that was repeated without a trapped carrier. Counting from the valence-band top, the first cell alone gave (+1/0) unsettled at 0.20 eV; (0/−1) at 0.70 eV. A still larger cell might move the formation energy by up to as much again, either way.", "At a charge of −1, it has 4 P at 2.80 Å, where Ga had 4 P at 2.37 Å. At a charge of 0, with one unpaired electron and 55% of the atoms' spin on two P, it has 4 P at 2.78 to 2.87 Å, where Ga had 4 P at 2.37 Å, and lies 0.5 Å off the site, and 2 P atoms have moved 0.6 to 0.7 Å away from the defect's site. At a charge of +1, with two unpaired electrons and 62% of the atoms' spin on three P and one Sr, it has 4 P at 2.82 to 2.89 Å, where Ga had 4 P at 2.37 Å, and lies 0.5 Å off the site.", "These energies put the crystal 3 meV per atom above its competing phases of other formulas, which is within the functional's error, so it is taken as level with them, which narrows the chemical potentials' range or fixes them.", "Of that relaxation, 0.04 eV is the correction for the cell's size, mostly for the ions' polarisation beyond it. The motion and its forces are only those within the cell. By the forces that set off that motion, the phonons' mean energy is 25 meV. That makes the band 0.19 eV wide at half its height in the cold, and 0.29 eV at 300 K. The two states' parabolas cross 1.6 eV up, which is the classical barrier to capture without light. Any error in HSE06's gap passes into these energies. Stiff modes rule the phonons' mean energy, and far softer ones the atoms' motion, so that Huang–Rhys factor can't be trusted. In our tests of an earlier version of this method in GaN, emission peaks were 0.15 to 0.9 eV too low, or 4 to 26% of its gap.", "With the Fermi level at the valence-band top, the formation energy is 4.61 eV at a charge of +3. By these runs that charge is never stable, and in a larger cell the defect may not keep it.", "The supercell's shape and volume were held, and the strain around this Sr reaches its images, so the formation energies may be too high or too low.", "At a charge of +2, where it isn't stable, the last carriers may be the band's own, which only so small a cell holds near the defect. The level (+1/0) lies inside r²SCAN's own valence band, and would leave the gap if it moved with that edge to HSE06's.", "The chemical potentials rest on energies at 0 K in r²SCAN, by our DFT code, of the elements, the host and any competing phases, each relaxed within its symmetry and searched for lower magnetic states in small cells. Those phases were picked from lists of known and predicted crystals by earlier calculations and learned potentials' estimates, so one may have been missed. Unmeasured cells that seem to be only the host with a little of the guest weren't counted."], "on HSE06": ["Our DFT code then relaxed the perfect cell and seven of the defect's structures in HSE06, on the same lattice. The perfect cell's atoms hardly moved. The valence-band top and the gap of 2.31 eV are HSE06's by our DFT code for the crystal's own cell, whose atoms were relaxed likewise, but on a k-mesh and with its symmetry kept. That hardly changed the gap.", "At each structure's end our DFT code searched for a lower electronic state, with the net spin free. The atoms were held in that search, so it can miss a state that is lower only once they have moved. For the states that count it found none more than 0.03 eV lower.", "With r²SCAN, VASP also relaxed the states that are stable or nearly so in a larger supercell, of 96 atoms whose images lie 13.4 Å apart, and corrected them likewise. That changed their energies by +0.08 eV at +1, +0.03 eV at 0 and +0.12 eV at −1. One more state was run in that cell, but at a charge of +2, a carrier that was held in the first cell didn't stay localised there by our test, which can be too strict, so its energy is less sure. HSE06 wasn't run in that cell, and its energies at those charges are given the same changes. Any other charge takes the change of the nearest one that was repeated without a trapped carrier. Where its own hole is spread and not trapped, that state takes the change of the one without it.", "As the Fermi level rises through the gap, the defect's charge goes from +1 to 0, then −1. (+1/0) lies 0.12 eV above the valence-band top and 2.19 eV below the conduction-band bottom. (0/−1) lies 0.65 eV above the valence-band top and 1.65 eV below the conduction-band bottom.", "Counting from the valence-band top, the study from r²SCAN's energies, in the same gap, has (+1/0) at 0.19 eV; (0/−1) at 0.75 eV.", "At a charge of −1, it has 4 P at 2.77 Å, where Ga had 4 P at 2.37 Å. At a charge of 0, with one unpaired electron and 48% of the atoms' spin on one P, it has 4 P at 2.80 Å, where Ga had 4 P at 2.37 Å, and lies 0.4 Å off the site, and one P atom has moved 0.8 Å away from the defect's site. At a charge of +1, with two unpaired electrons and 50% of the atoms' spin on two P, it has 4 P at 2.82 to 2.86 Å, where Ga had 4 P at 2.37 Å, and lies 0.5 Å off the site, and 2 P atoms have moved 0.7 Å away from the defect's site.", "The defect's own relaxation in HSE06 gained 0.06 eV at +3, 0.01 eV at +2, 0.08 eV at +1, 0.01 eV at 0 and 0.01 eV at −1.", "At a charge of 0 the defect can capture an electron from the conduction-band bottom, which frees 1.65 eV. The atoms then move, by 3.9 amu^½ Å in mass-weighted distance, and give 0.23 eV to phonons, so the emission peaks at 1.42 eV. Of that relaxation, 0.02 eV is the correction for the cell's size, mostly for the ions' polarisation beyond it. The motion and its forces are only those within the cell. By the forces that set off that motion, the phonons' mean energy is 35 meV. That makes the band 0.21 eV wide at half its height in the cold, and 0.28 eV at 300 K. The two states' parabolas cross 2.2 eV up, which is the classical barrier to capture without light. Any error in HSE06's gap passes into these energies. Stiff modes rule the phonons' mean energy, and far softer ones the atoms' motion, so that Huang–Rhys factor can't be trusted. This hybrid's light, as it's calculated here, wasn't checked against measurement.", "The search can miss holes that are trapped on separate anions, and the hybrid was given a further start for them only where its notes say so, on one choice of atoms. So a state with several holes may lie lower than any here, by some tenths of an eV or more, which would move or add levels on the valence band's side."], "on DD-RSH-CAM": ["Our DFT code then relaxed the perfect cell and seven of the defect's structures in DD-RSH-CAM, on the same lattice. The perfect cell's atoms moved by up to 0.01 Å, which gained 0.01 eV, and the defect's structures were given the same moves beforehand. The valence-band top and the gap of 2.46 eV are DD-RSH-CAM's by our DFT code for the crystal's own cell, whose atoms were relaxed likewise, but on a k-mesh and with its symmetry kept. That widened the gap by 0.01 eV. DD-RSH-CAM's share of exact exchange falls from 100% at short range to 13% at long range, which is the inverse of the crystal's electronic permittivity, and is half way between at 0.4 Å.", "At each structure's end our DFT code searched for a lower electronic state, with the net spin free. The atoms were held in that search, so it can miss a state that is lower only once they have moved. For the states that count it found none more than 0.03 eV lower.", "With r²SCAN, VASP also relaxed the states that are stable or nearly so in a larger supercell, of 96 atoms whose images lie 13.4 Å apart, and corrected them likewise. That changed their energies by +0.08 eV at +1, +0.03 eV at 0 and +0.12 eV at −1. One more state was run in that cell, but at a charge of +2, a carrier that was held in the first cell didn't stay localised there by our test, which can be too strict, so its energy is less sure. DD-RSH-CAM wasn't run in that cell, and its energies at those charges are given the same changes. Any other charge takes the change of the nearest one that was repeated without a trapped carrier. Where its own hole is spread and not trapped, that state takes the change of the one without it.", "Counting from the valence-band top, the study from r²SCAN's energies, in HSE06's gap of 2.3 eV, has (+1/0) at 0.19 eV; (0/−1) at 0.75 eV.", "At a charge of −1, it has 4 P at 2.78 Å, where Ga had 4 P at 2.38 Å. At a charge of 0, with one unpaired electron and 48% of the atoms' spin on one P, it has 4 P at 2.79 Å, where Ga had 4 P at 2.38 Å, and lies 0.4 Å off the site, and one P atom has moved 0.8 Å away from the defect's site. At a charge of +1, with two unpaired electrons and 50% of the atoms' spin on two P, it has 4 P at 2.82 to 2.86 Å, where Ga had 4 P at 2.38 Å, and lies 0.5 Å off the site, and 2 P atoms have moved 0.7 Å away from the defect's site.", "The defect's own relaxation in DD-RSH-CAM gained 0.05 eV at +3, 0.02 eV at +2, 0.08 eV at +1, 0.01 eV at 0 and 0.02 eV at −1.", "Of that relaxation, 0.03 eV is the correction for the cell's size, mostly for the ions' polarisation beyond it. The motion and its forces are only those within the cell. By the forces that set off that motion, the phonons' mean energy is 35 meV. That makes the band 0.21 eV wide at half its height in the cold, and 0.28 eV at 300 K. The two states' parabolas cross 2.2 eV up, which is the classical barrier to capture without light. Any error in DD-RSH-CAM's gap passes into these energies. Stiff modes rule the phonons' mean energy, and far softer ones the atoms' motion, so that Huang–Rhys factor can't be trusted. This hybrid's light, as it's calculated here, wasn't checked against measurement.", "The search can miss holes that are trapped on separate anions, and the hybrid was given a further start for them only where its notes say so, on one choice of atoms. So a state with several holes may lie lower than any here, by some tenths of an eV or more, which would move or add levels on the valence band's side."]}, "run_times": ["HSE06 single point, with a search for lower states, in our DFT code, 2 runs (48 atoms): 61 to 84 s each on 8 vCPUs (AMD EPYC, Intel Xeon).", "HSE06 relaxation, with a search for lower states, in our DFT code, 8 runs (48 atoms): 26 to 326 s each on 8 vCPUs (AMD EPYC, Intel Xeon).", "HSE06 band edges of the host in our DFT code (8 atoms): 6 s on 16 vCPUs (AMD EPYC).", "HSE06 relaxation of the host's own cell in our DFT code (8 atoms): 13 s on 8 vCPUs (AMD EPYC).", "HSE06 band edges of the host in our DFT code (8 atoms): 11 s on 8 vCPUs (AMD EPYC).", "DD-RSH-CAM single point, with a search for lower states, in our DFT code, 2 runs (48 atoms): 70 to 83 s each on 8 vCPUs (AMD EPYC, Intel Xeon).", "DD-RSH-CAM relaxation, with a search for lower states, in our DFT code, 8 runs (48 atoms): 40 to 600 s each on 8 vCPUs (AMD EPYC, Intel Xeon).", "DD-RSH-CAM band edges of the host in our DFT code (8 atoms): 5 s on 16 vCPUs (AMD EPYC).", "DD-RSH-CAM relaxation of the host's own cell in our DFT code (8 atoms): 17 s on 8 vCPUs (AMD EPYC).", "DD-RSH-CAM band edges of the host in our DFT code (8 atoms): 25 s on 8 vCPUs (Intel Xeon).", "HSE06 single point of a reference in our DFT code, 2 runs (1 to 4 atoms): 14 to 23 s each on 8 vCPUs (AMD EPYC, Intel Xeon).", "r²SCAN single point, with a search for lower states, in our DFT code, 4 runs (48 atoms): 26 to 196 s each on 8 vCPUs (AMD EPYC, Intel Xeon).", "r²SCAN single point of a reference in our DFT code, 2 runs (1 to 4 atoms): 6 s each on 8 vCPUs (AMD EPYC, Intel Xeon).", "G₀W₀ of the host in our DFT code (8 atoms): 7 s on 16 vCPUs (AMD EPYC).", "G₀W₀ of a doped supercell in our DFT code (48 atoms): 88 s on 16 vCPUs (Intel Xeon)."]}